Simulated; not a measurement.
{"formula": "RaCaMgAs2", "space_group": "Cmc2_1", "property": "refractive index and optical absorption", "method": {"name": "r²SCAN+rVV10 by independent particles, moved to HSE06's gap, without excitons, local fields, phonons or spin–orbit coupling", "program": "dft", "known_error": "In our tests on 54 crystals with direct gaps over 1.2 eV, it missed the refractive index measured below the gap by 3% on average, while Abbe numbers were about a quarter too high, and absorption near the edge was often only half the measured."}, "notes": ["The onsets share the error of HSE06's gap. In our tests on 150 semiconductors to which it gave 1 to 4 eV, HSE06 missed the measured gap by 0.3 eV on average, and was up to about 1 eV too narrow in ionic ones.", "Coordinates of k are in the reciprocal axes of the conventional cell.", "The remaining notes are on the crystal's structure and ground state.", "Nearly all the compounds of Ra from which the hull is built are copies of like elements' compounds, so a missing competing phase is likelier than usual."], "caution": "Some of these results are doubtful; see the notes after them.", "structure": {"cell": {"a": 4.485, "b": 18.11, "c": 7.128}, "sites": [["Ra", "4a", 0, 0.1978, 0], ["Ca", "4a", 0, 0.0241, 0.2863], ["Mg", "4a", 0, 0.4091, 0.1179], ["As", "4a", 0, 0.1591, 0.5236], ["As", "4a", 0, 0.4474, 0.4951]], "relaxed_in": "r²SCAN+rVV10", "starting_structure": "a guess, made by putting other elements into another crystal's structure, with its cell estimated from like compounds, by learned potentials and a fit to DFT's volumes"}, "values": {"refractive_index_at_long_wavelengths": 2.85, "electronic_permittivity": 8.12, "refractive_index_at_589_nm": 3.43, "refractive_index_at_589_nm_by_polarisation": {"along a": 3.38, "along b": 3.6, "along c": 3.3}, "birefringence_at_long_wavelengths": 0.075, "birefringence_at_589_nm": 0.298, "abbe_number": null, "onset_of_direct_absorption_at_1_per_μm_eV": 1.74, "onset_above_band_gap_eV": 0.48, "onset_of_direct_absorption_at_10_per_μm_eV": 2.41, "direct_absorption_at_589_nm_per_μm": 2.7, "efficiency_of_an_ideal_solar_cell_0.5_μm_thick_by_direct_absorption_percent": 21.0}, "ground_state": {"method": "r²SCAN+rVV10", "program": "dft", "energy_above_hull_meV_per_atom": 0, "magnetic_order": "none"}, "notes_on_the_results": {"notes": ["Every transition is moved up by 0.27 eV, which makes the least direct gap 1.41 eV, as in HSE06. The band gap in HSE06 is 1.26 eV, and without phonons nothing is absorbed between the two.", "The transition across r²SCAN+rVV10's least direct gap, at the zone-boundary point k = (0, 1, 0), is weak: its Kane energy 2|p|²/m is 0.24 eV, as a mean over polarisations (0.00 along a, 0.00 along b and 0.71 along c). The first transition at that point whose mean Kane energy is 1 eV or more lies 0.99 eV higher.", "Direct absorption that is under 1 per μm, but can still matter in a thick piece, begins at the least direct gap of 1.41 eV.", "Some polarisation reaches 1 per μm at 1.48 eV, and at 2.05 eV all of them do, a spread of 0.57 eV. By axis, it is first reached at 2.05 eV along a, 1.91 eV along b and 1.48 eV along c. In between, the strongest absorption falls back to 1.7 per μm, at 1.68 eV.", "Up to 8 eV, the mean ε₂, smoothed by 0.1 eV, has a peak of 13 at 4.1 eV.", "Light of 589 nm lies above the direct gap, so the index there is the real part of a complex one, which we haven't tested and which can change fast with the wavelength. The mean index rises by 0.6013 from 656 to 486 nm, for an Abbe number of 4.0, which doesn't count, since the crystal absorbs at or near those wavelengths.", "Sunlight (AM1.5G) offers 37.3 mA/cm² above the band gap of 1.26 eV, of which a film 500 nm thick on a mirror, with no reflection at its front, absorbs 24.0 by direct transitions. With only the radiative loss of a perfect absorber with that gap, a film's efficiency would be 21.0%.", "The remaining notes are on the crystal's structure and ground state.", "At its size, the gap in r²SCAN+rVV10 is typically 20 to 40% too narrow, by our tests, and can be under half the real one."]}, "run_times": {"this_property": ["HSE06 single point with band energies (10 atoms, 48 k-points, bands at 1 k-point): 23 s on 32 vCPUs (Intel Xeon).", "r²SCAN+rVV10 single point with independent-particle optics, 2 runs (10 atoms, 60 k-points): 66 s (1 k-point for the optics, 37 empty bands) and 11 min (72 empty bands, k·p interpolation between the k-points) on 4 vCPUs (Intel Xeon).", "Together these used 60 vCPU-minutes."]}}